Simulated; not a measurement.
{"material": "amorphous Y₀.₆Ta₀.₄O₁.₉ on GaN", "family": "amorphous insulators on GaN and silicon carbide", "design": {"channel": "GaN", "host": "Y", "guest": "Ta", "share": 0.4, "nitrogen": 0}, "what": "one periodic stack of partly crystallised Y₀.₆Ta₀.₄O₁.₉ and GaN(0001), with two interfaces", "formula": "Ga120Ta14Y22H18N120O77", "method": "Quenched from the melt with the learned potential PET-MAD, and partly relaxed in r²SCAN with the channel's inner planes held. The barriers use this stack's line-up, HSE06 edges for the channel, and dielectric-dependent PBE0 edges for the vibrating glass. The channel is two mirrored halves, whose backs are capped with hydrogen and face each other across a gap.", "check_against_measurements": {"summary": "Barriers for holes were compared with 18 photoemission values from three groups, mostly of simple oxides on GaN. A change of insulator within one group's values was 0.63 eV off, against 1.03 eV for predicting no change, but among the metal oxides alone it was hardly better than predicting no change. Barriers for electrons failed the same check (1.6 eV off, no better than no change), and oxynitrides, the interface's own dipole and the other properties are unchecked.", "properties": {"barrier for holes": {"bar": "missed, with an error in a change of 0.63 eV, where 0.5 was allowed and predicting no change gives 1.03", "least_change_taken_as_resolved": "0.65 eV"}}, "failed": {"barrier for electrons": "an error in a change of 1.63 eV, against a bar of 0.50 and 1.60 for predicting no change"}}, "known_limit": "Against 12 measured cases on GaN and SiC, ten of this method's conduction edges were within about 0.8 eV, as often high as low. MgO's was about 3 eV too low, and that of an oxide of Al and Ti 1.5 eV too high. So a change in the barrier for electrons between insulators was no better than predicting none.", "caveats": ["By our own rule, a cell is partly crystallised if its cations' strongest Bragg peak is over half a perfect crystal's. Glassy ones have 0.15 to 0.4 of it, and some lie between.", "The hybrid's gaps of these glasses can miss those of real films by about 2 eV either way. Silica's is 9.9 eV against a measured 8.9 (Afanas'ev and Stesmans, 2000), and MgO's barriers on GaN are 2.3 eV for holes and 0.1 for electrons, against a measured 1.2 and 2.8 (Supardan and colleagues, 2019)."], "quench_ps": 13.8, "partly_crystallised": true, "strongest_bragg_peak_of_the_cations": 0.516, "barriers_ev": {"electrons": 1.811, "holes": 0.874}, "r2scan_gap_at_one_k_point_ev": 2.055, "largest_force_left_ev_angstrom": 0.104, "structure_from_learned_potential": {"lattice_angstrom": [[9.567, 5.524, 0.0], [-9.567, 5.524, 0.0], [0.0, 0.0, 46.277]], "sites_fractional": [["Ga", 0.9968, 0.5002, 0.6071], ["Ga", 0.1662, 0.8353, 0.6059], ["Ga", 0.9983, 0.0014, 0.6058], ["Ga", 0.1634, 0.3331, 0.6055], ["Ga", 0.3329, 0.6678, 0.6069], ["Ga", 0.3307, 0.1665, 0.6058], ["Ga", 0.4964, 0.5043, 0.606], ["Ga", 0.6619, 0.8322, 0.608], ["Ga", 0.4967, 0.0007, 0.6062], ["Ga", 0.6696, 0.3334, 0.6061], ["Ga", 0.8305, 0.6659, 0.6046], ["Ga", 0.8333, 0.1713, 0.6075], ["N", 0.1652, 0.6671, 0.5934], ["N", 0.3308, 0.0008, 0.5917], ["N", 0.1648, 0.1664, 0.5917], ["N", 0.3293, 0.5003, 0.5921], ["N", 0.4982, 0.8345, 0.5927], ["N", 0.5002, 0.3358, 0.5938], ["N", 0.6647, 0.6689, 0.5923], ["N", 0.8297, 0.0006, 0.5939], ["N", 0.6647, 0.1653, 0.5924], ["N", 0.8328, 0.5009, 0.5917], ["N", 0.999, 0.8347, 0.5921], ["N", 0.9982, 0.3354, 0.5922], ["Ga", 0.1665, 0.6664, 0.5508], ["Ga", 0.3331, 0.0, 0.55], ["Ga", 0.1665, 0.1665, 0.5499], ["Ga", 0.3327, 0.5, 0.5501], ["Ga", 0.4999, 0.8335, 0.5506], ["Ga", 0.5003, 0.3338, 0.5507], ["Ga", 0.6664, 0.6674, 0.5502], ["Ga", 0.8324, 0.0, 0.551], ["Ga", 0.6666, 0.1663, 0.5504], ["Ga", 0.8336, 0.5, 0.55], ["Ga", 0.0004, 0.8339, 0.5501], ["Ga", 0.9995, 0.3335, 0.5503], ["N", 0.0, 0.5, 0.5363], ["N", 0.1667, 0.8333, 0.5363], ["N", 0.0, 0.0, 0.5363], ["N", 0.1667, 0.3333, 0.5363], ["N", 0.3333, 0.6667, 0.5363], ["N", 0.3333, 0.1667, 0.5363], ["N", 0.5, 0.5, 0.5363], ["N", 0.6667, 0.8333, 0.5363], ["N", 0.5, 0.0, 0.5363], ["N", 0.6667, 0.3333, 0.5363], ["N", 0.8333, 0.6667, 0.5363], ["N", 0.8333, 0.1667, 0.5363], ["Ga", 0.0, 0.5, 0.4941], ["Ga", 0.1667, 0.8333, 0.4941], ["Ga", 0.0, 0.0, 0.4941], ["Ga", 0.1667, 0.3333, 0.4941], ["Ga", 0.3333, 0.6667, 0.4941], ["Ga", 0.3333, 0.1667, 0.4941], ["Ga", 0.5, 0.5, 0.4941], ["Ga", 0.6667, 0.8333, 0.4941], ["Ga", 0.5, 0.0, 0.4941], ["Ga", 0.6667, 0.3333, 0.4941], ["Ga", 0.8333, 0.6667, 0.4941], ["Ga", 0.8333, 0.1667, 0.4941], ["N", 0.1667, 0.6667, 0.4802], ["N", 0.3333, 1.0, 0.4802], ["N", 0.1667, 0.1667, 0.4802], ["N", 0.3333, 0.5, 0.4802], ["N", 0.5, 0.8333, 0.4802], ["N", 0.5, 0.3333, 0.4802], ["N", 0.6667, 0.6667, 0.4802], ["N", 0.8333, 1.0, 0.4802], ["N", 0.6667, 0.1667, 0.4802], ["N", 0.8333, 0.5, 0.4802], ["N", 0.0, 0.8333, 0.4802], ["N", 1.0, 0.3333, 0.4802], ["Ga", 0.1667, 0.6667, 0.4379], ["Ga", 0.3333, 1.0, 0.4379], ["Ga", 0.1667, 0.1667, 0.4379], ["Ga", 0.3333, 0.5, 0.4379], ["Ga", 0.5, 0.8333, 0.4379], ["Ga", 0.5, 0.3333, 0.4379], ["Ga", 0.6667, 0.6667, 0.4379], ["Ga", 0.8333, 1.0, 0.4379], ["Ga", 0.6667, 0.1667, 0.4379], ["Ga", 0.8333, 0.5, 0.4379], ["Ga", 0.0, 0.8333, 0.4379], ["Ga", 1.0, 0.3333, 0.4379], ["N", 0.0, 0.5, 0.4241], ["N", 0.1667, 0.8333, 0.4241], ["N", 0.0, 0.0, 0.4241], ["N", 0.1667, 0.3333, 0.4241], ["N", 0.3333, 0.6667, 0.4241], ["N", 0.3333, 0.1667, 0.4241], ["N", 0.5, 0.5, 0.4241], ["N", 0.6667, 0.8333, 0.4241], ["N", 0.5, 0.0, 0.4241], ["N", 0.6667, 0.3333, 0.4241], ["N", 0.8333, 0.6667, 0.4241], ["N", 0.8333, 0.1667, 0.4241], ["Ga", 0.0, 0.5, 0.3818], ["Ga", 0.1667, 0.8333, 0.3818], ["Ga", 0.0, 0.0, 0.3818], ["Ga", 0.1667, 0.3333, 0.3818], ["Ga", 0.3333, 0.6667, 0.3818], ["Ga", 0.3333, 0.1667, 0.3818], ["Ga", 0.5, 0.5, 0.3818], ["Ga", 0.6667, 0.8333, 0.3818], ["Ga", 0.5, 0.0, 0.3818], ["Ga", 0.6667, 0.3333, 0.3818], ["Ga", 0.8333, 0.6667, 0.3818], ["Ga", 0.8333, 0.1667, 0.3818], ["N", 0.1667, 0.6667, 0.368], ["N", 0.3333, 1.0, 0.368], ["N", 0.1667, 0.1667, 0.368], ["N", 0.3333, 0.5, 0.368], ["N", 0.5, 0.8333, 0.368], ["N", 0.5, 0.3333, 0.368], ["N", 0.6667, 0.6667, 0.368], ["N", 0.8333, 1.0, 0.368], ["N", 0.6667, 0.1667, 0.368], ["N", 0.8333, 0.5, 0.368], ["N", 0.0, 0.8333, 0.368], ["N", 1.0, 0.3333, 0.368], ["H", 0.3333, 1.0, 0.3459], ["H", 0.1667, 0.1667, 0.3459], ["H", 0.3333, 0.5, 0.3459], ["H", 0.5, 0.8333, 0.3459], ["H", 0.6667, 0.6667, 0.3459], ["H", 0.6667, 0.1667, 0.3459], ["H", 0.8333, 0.5, 0.3459], ["H", 0.0, 0.8333, 0.3459], ["H", 1.0, 0.3333, 0.3459], ["Ga", 0.001, 0.5003, 0.0005], ["Ga", 0.1666, 0.83, 0.9996], ["Ga", 0.9998, 0.0012, 0.002], ["Ga", 0.1652, 0.3353, 0.004], ["Ga", 0.339, 0.6667, 0.999], ["Ga", 0.3328, 0.1674, 0.9986], ["Ga", 0.4995, 0.497, 0.0007], ["Ga", 0.6659, 0.8326, 0.9986], ["Ga", 0.5022, 0.0003, 0.0026], ["Ga", 0.669, 0.3349, 0.0019], ["Ga", 0.8369, 0.6728, 0.9968], ["Ga", 0.8319, 0.1672, 0.0019], ["N", 0.1715, 0.6646, 0.0133], ["N", 0.3317, 0.0003, 0.0126], ["N", 0.1682, 0.167, 0.0146], ["N", 0.3358, 0.5011, 0.0144], ["N", 0.5015, 0.831, 0.0145], ["N", 0.4979, 0.3305, 0.0138], ["N", 0.6686, 0.6662, 0.012], ["N", 0.8309, 0.9984, 0.0138], ["N", 0.6662, 0.1675, 0.0156], ["N", 0.8371, 0.5078, 0.0135], ["N", 0.0008, 0.8343, 0.0134], ["N", 0.9982, 0.335, 0.0153], ["Ga", 0.1678, 0.6662, 0.0557], ["Ga", 0.3326, 0.0002, 0.0557], ["Ga", 0.1675, 0.1663, 0.0566], ["Ga", 0.3344, 0.5013, 0.0565], ["Ga", 0.5003, 0.8322, 0.0563], ["Ga", 0.4992, 0.3325, 0.0561], ["Ga", 0.6679, 0.6671, 0.0552], ["Ga", 0.8324, 0.9994, 0.0562], ["Ga", 0.6667, 0.1669, 0.057], ["Ga", 0.8343, 0.5021, 0.0558], ["Ga", 0.9996, 0.8325, 0.0558], ["Ga", 0.9994, 0.3339, 0.057], ["N", 0.0, 0.5, 0.07], ["N", 0.1667, 0.8333, 0.07], ["N", 0.0, 0.0, 0.07], ["N", 0.1667, 0.3333, 0.07], ["N", 0.3333, 0.6667, 0.07], ["N", 0.3333, 0.1667, 0.07], ["N", 0.5, 0.5, 0.07], ["N", 0.6667, 0.8333, 0.07], ["N", 0.5, 0.0, 0.07], ["N", 0.6667, 0.3333, 0.07], ["N", 0.8333, 0.6667, 0.07], ["N", 0.8333, 0.1667, 0.07], ["Ga", 0.0, 0.5, 0.1122], ["Ga", 0.1667, 0.8333, 0.1122], ["Ga", 0.0, 0.0, 0.1122], ["Ga", 0.1667, 0.3333, 0.1122], ["Ga", 0.3333, 0.6667, 0.1122], ["Ga", 0.3333, 0.1667, 0.1122], ["Ga", 0.5, 0.5, 0.1122], ["Ga", 0.6667, 0.8333, 0.1122], ["Ga", 0.5, 0.0, 0.1122], ["Ga", 0.6667, 0.3333, 0.1122], ["Ga", 0.8333, 0.6667, 0.1122], ["Ga", 0.8333, 0.1667, 0.1122], ["N", 0.1667, 0.6667, 0.1261], ["N", 0.3333, 1.0, 0.1261], ["N", 0.1667, 0.1667, 0.1261], ["N", 0.3333, 0.5, 0.1261], ["N", 0.5, 0.8333, 0.1261], ["N", 0.5, 0.3333, 0.1261], ["N", 0.6667, 0.6667, 0.1261], ["N", 0.8333, 1.0, 0.1261], ["N", 0.6667, 0.1667, 0.1261], ["N", 0.8333, 0.5, 0.1261], ["N", 0.0, 0.8333, 0.1261], ["N", 1.0, 0.3333, 0.1261], ["Ga", 0.1667, 0.6667, 0.1684], ["Ga", 0.3333, 1.0, 0.1684], ["Ga", 0.1667, 0.1667, 0.1684], ["Ga", 0.3333, 0.5, 0.1684], ["Ga", 0.5, 0.8333, 0.1684], ["Ga", 0.5, 0.3333, 0.1684], ["Ga", 0.6667, 0.6667, 0.1684], ["Ga", 0.8333, 1.0, 0.1684], ["Ga", 0.6667, 0.1667, 0.1684], ["Ga", 0.8333, 0.5, 0.1684], ["Ga", 0.0, 0.8333, 0.1684], ["Ga", 1.0, 0.3333, 0.1684], ["N", 0.0, 0.5, 0.1822], ["N", 0.1667, 0.8333, 0.1822], ["N", 0.0, 0.0, 0.1822], ["N", 0.1667, 0.3333, 0.1822], ["N", 0.3333, 0.6667, 0.1822], ["N", 0.3333, 0.1667, 0.1822], ["N", 0.5, 0.5, 0.1822], ["N", 0.6667, 0.8333, 0.1822], ["N", 0.5, 0.0, 0.1822], ["N", 0.6667, 0.3333, 0.1822], ["N", 0.8333, 0.6667, 0.1822], ["N", 0.8333, 0.1667, 0.1822], ["Ga", 0.0, 0.5, 0.2245], ["Ga", 0.1667, 0.8333, 0.2245], ["Ga", 0.0, 0.0, 0.2245], ["Ga", 0.1667, 0.3333, 0.2245], ["Ga", 0.3333, 0.6667, 0.2245], ["Ga", 0.3333, 0.1667, 0.2245], ["Ga", 0.5, 0.5, 0.2245], ["Ga", 0.6667, 0.8333, 0.2245], ["Ga", 0.5, 0.0, 0.2245], ["Ga", 0.6667, 0.3333, 0.2245], ["Ga", 0.8333, 0.6667, 0.2245], ["Ga", 0.8333, 0.1667, 0.2245], ["N", 0.1667, 0.6667, 0.2383], ["N", 0.3333, 1.0, 0.2383], ["N", 0.1667, 0.1667, 0.2383], ["N", 0.3333, 0.5, 0.2383], ["N", 0.5, 0.8333, 0.2383], ["N", 0.5, 0.3333, 0.2383], ["N", 0.6667, 0.6667, 0.2383], ["N", 0.8333, 1.0, 0.2383], ["N", 0.6667, 0.1667, 0.2383], ["N", 0.8333, 0.5, 0.2383], ["N", 0.0, 0.8333, 0.2383], ["N", 1.0, 0.3333, 0.2383], ["H", 0.3333, 1.0, 0.2604], ["H", 0.1667, 0.1667, 0.2604], ["H", 0.3333, 0.5, 0.2604], ["H", 0.5, 0.8333, 0.2604], ["H", 0.6667, 0.6667, 0.2604], ["H", 0.6667, 0.1667, 0.2604], ["H", 0.8333, 0.5, 0.2604], ["H", 0.0, 0.8333, 0.2604], ["H", 1.0, 0.3333, 0.2604], ["O", 0.135, 0.7803, 0.9617], ["Y", 0.7746, 0.5227, 0.7719], ["Y", 0.0858, 0.3062, 0.8786], ["O", 0.651, 0.2052, 0.9178], ["Y", 0.4104, 0.804, 0.7354], ["O", 0.8633, 0.8411, 0.6946], ["Ta", 0.5495, 0.0994, 0.8825], ["O", 0.3204, 0.3043, 0.6913], ["O", 0.2005, 0.11, 0.7541], ["O", 0.8209, 0.4876, 0.919], ["O", 0.968, 0.3701, 0.8444], ["O", 0.3451, 0.2682, 0.801], ["O", 0.6886, 0.9754, 0.9134], ["Ta", 0.8436, 0.3433, 0.6738], ["Y", 0.5895, 0.3748, 0.925], ["O", 0.0077, 0.0271, 0.9619], ["O", 0.8365, 0.1868, 0.6471], ["O", 0.5136, 0.5278, 0.8332], ["Ta", 0.4037, 0.5369, 0.9312], ["O", 0.8037, 0.3495, 0.7614], ["O", 0.7178, 0.4319, 0.8149], ["Y", 0.6439, 0.2081, 0.7295], ["O", 0.2587, 0.4195, 0.7555], ["Ta", 0.5296, 0.872, 0.9355], ["O", 0.1923, 0.6582, 0.7507], ["O", 0.4953, 0.5227, 0.6457], ["O", 0.0206, 0.1377, 0.6979], ["O", 0.5143, 0.9793, 0.964], ["O", 0.9422, 0.7353, 0.7605], ["Y", 0.57, 0.6749, 0.868], ["O", 0.5925, 0.8242, 0.7018], ["O", 0.211, 0.4274, 0.8118], ["Y", 0.3632, 0.3243, 0.7363], ["O", 0.9565, 0.2161, 0.7734], ["O", 0.6982, 0.1343, 0.8593], ["O", 0.8739, 0.9701, 0.801], ["O", 0.6928, 0.3411, 0.6456], ["Y", 0.4752, 0.9286, 0.8155], ["O", 0.174, 0.9791, 0.8023], ["Ta", 0.8302, 0.3157, 0.9364], ["O", 0.681, 0.3442, 0.9632], ["O", 0.7734, 0.1776, 0.6979], ["Ta", 0.1586, 0.1772, 0.6708], ["O", 0.1625, 0.0015, 0.6885], ["O", 0.5133, 0.2514, 0.8791], ["O", 0.5457, 0.5393, 0.9074], ["O", 0.3784, 0.6671, 0.9586], ["O", 0.2126, 0.5427, 0.8672], ["O", 0.1515, 0.3009, 0.6445], ["Y", 0.1046, 0.158, 0.8021], ["O", 0.6425, 0.8233, 0.6482], ["Y", 0.1645, 0.6412, 0.6784], ["Y", 0.0283, 0.9287, 0.7309], ["Y", 0.8429, 0.9126, 0.9232], ["O", 0.7833, 0.8348, 0.8788], ["Y", 0.5138, 0.3325, 0.8337], ["O", 0.7049, 0.0634, 0.8057], ["O", 0.9833, 0.4948, 0.9593], ["O", 0.8633, 0.7084, 0.9549], ["O", 0.4653, 0.0011, 0.6452], ["O", 0.6653, 0.8308, 0.958], ["O", 0.8377, 0.9339, 0.7441], ["O", 0.4025, 0.9701, 0.8573], ["Ta", 0.9809, 0.8129, 0.6679], ["O", 0.5582, 0.5659, 0.698], ["O", 0.7348, 0.3965, 0.6985], ["O", 0.8367, 0.1921, 0.963], ["Y", 0.796, 0.0051, 0.679], ["Ta", 0.3457, 0.0112, 0.6724], ["Y", 0.6647, 0.7186, 0.7329], ["Ta", 0.489, 0.6665, 0.6731], ["Y", 0.2806, 0.764, 0.8791], ["O", 0.162, 0.8385, 0.6468], ["O", 0.4781, 0.2213, 0.7535], ["Ta", 0.1309, 0.5206, 0.8281], ["O", 0.3095, 0.1753, 0.957], ["O", 0.2634, 0.3692, 0.9146], ["Ta", 0.3476, 0.1004, 0.7827], ["O", 0.0064, 0.437, 0.7003], ["O", 0.0223, 0.7229, 0.6962], ["O", 0.4943, 0.1418, 0.8107], ["O", 0.341, 0.6649, 0.6468], ["O", 0.5213, 0.7366, 0.7662], ["O", 0.1563, 0.3322, 0.9642], ["O", 0.4379, 0.6995, 0.9063], ["Y", 0.8036, 0.2969, 0.8106], ["O", 0.9904, 0.4927, 0.6472], ["O", 0.026, 0.1506, 0.8454], ["Y", 0.549, 0.3824, 0.6723], ["Y", 0.7971, 0.9916, 0.8443], ["O", 0.0463, 0.1123, 0.9092], ["Ta", 0.9891, 0.6531, 0.9372], ["Y", 0.4263, 0.5364, 0.7895], ["O", 0.561, 0.8287, 0.8425], ["Y", 0.1297, 0.7576, 0.7841], ["O", 0.6385, 0.0217, 0.7496], ["O", 0.0916, 0.7204, 0.9034], ["O", 0.4832, 0.4771, 0.9603], ["O", 0.3527, 0.926, 0.7731], ["O", 0.3394, 0.6236, 0.7002], ["O", 0.2404, 0.7279, 0.826], ["Ta", 0.1546, 0.1882, 0.943], ["O", 0.0014, 0.9972, 0.6465], ["O", 0.009, 0.5256, 0.7976], ["O", 0.846, 0.6763, 0.6444], ["O", 0.3223, 0.1591, 0.6462], ["Ta", 0.7962, 0.0376, 0.7712], ["O", 0.4715, 0.1643, 0.6945], ["O", 0.4317, 0.9359, 0.9093], ["Y", 0.0684, 0.4331, 0.7465], ["O", 0.579, 0.5171, 0.7596], ["O", 0.3219, 0.869, 0.6979], ["O", 0.9475, 0.3145, 0.9092]]}, "structure_after_r2scan": {"lattice_angstrom": [[9.567, 5.524, 0.0], [-9.567, 5.524, 0.0], [0.0, 0.0, 46.277]], "sites_fractional": [["Ga", 0.9984, 0.4967, 0.6072], ["Ga", 0.1673, 0.8327, 0.606], ["Ga", 0.9999, 0.9978, 0.606], ["Ga", 0.1645, 0.3298, 0.6053], ["Ga", 0.3354, 0.6652, 0.6069], ["Ga", 0.331, 0.1625, 0.6054], ["Ga", 0.4989, 0.502, 0.6064], ["Ga", 0.6636, 0.8299, 0.6083], ["Ga", 0.4981, 0.9981, 0.6058], ["Ga", 0.6721, 0.3312, 0.6061], ["Ga", 0.8329, 0.6647, 0.6047], ["Ga", 0.8344, 0.1677, 0.6079], ["N", 0.1671, 0.6645, 0.5936], ["N", 0.332, 0.9979, 0.5915], ["N", 0.1658, 0.1637, 0.5916], ["N", 0.3315, 0.4975, 0.5924], ["N", 0.5001, 0.832, 0.5927], ["N", 0.5017, 0.3331, 0.594], ["N", 0.6664, 0.6668, 0.5925], ["N", 0.8314, 0.998, 0.5941], ["N", 0.6667, 0.163, 0.5924], ["N", 0.835, 0.4991, 0.5919], ["N", 0.001, 0.8326, 0.5919], ["N", 0.9992, 0.332, 0.5924], ["Ga", 0.1667, 0.6661, 0.5509], ["Ga", 0.3331, 0.9996, 0.5499], ["Ga", 0.1664, 0.1661, 0.55], ["Ga", 0.333, 0.4998, 0.5503], ["Ga", 0.5003, 0.8332, 0.5506], ["Ga", 0.5005, 0.3336, 0.5509], ["Ga", 0.6666, 0.6673, 0.5504], ["Ga", 0.8326, 0.9998, 0.5512], ["Ga", 0.667, 0.166, 0.5505], ["Ga", 0.834, 0.4999, 0.5501], ["Ga", 0.0006, 0.8337, 0.5501], ["Ga", 0.9995, 0.3331, 0.5505], ["N", 0.0, 0.5, 0.5363], ["N", 0.1667, 0.8333, 0.5363], ["N", 0.0, 0.0, 0.5363], ["N", 0.1667, 0.3333, 0.5363], ["N", 0.3333, 0.6667, 0.5363], ["N", 0.3333, 0.1667, 0.5363], ["N", 0.5, 0.5, 0.5363], ["N", 0.6667, 0.8333, 0.5363], ["N", 0.5, 0.0, 0.5363], ["N", 0.6667, 0.3333, 0.5363], ["N", 0.8333, 0.6667, 0.5363], ["N", 0.8333, 0.1667, 0.5363], ["Ga", 0.0, 0.5, 0.4941], ["Ga", 0.1667, 0.8333, 0.4941], ["Ga", 0.0, 0.0, 0.4941], ["Ga", 0.1667, 0.3333, 0.4941], ["Ga", 0.3333, 0.6667, 0.4941], ["Ga", 0.3333, 0.1667, 0.4941], ["Ga", 0.5, 0.5, 0.4941], ["Ga", 0.6667, 0.8333, 0.4941], ["Ga", 0.5, 0.0, 0.4941], ["Ga", 0.6667, 0.3333, 0.4941], ["Ga", 0.8333, 0.6667, 0.4941], ["Ga", 0.8333, 0.1667, 0.4941], ["N", 0.1667, 0.6667, 0.4802], ["N", 0.3333, 1.0, 0.4802], ["N", 0.1667, 0.1667, 0.4802], ["N", 0.3333, 0.5, 0.4802], ["N", 0.5, 0.8333, 0.4802], ["N", 0.5, 0.3333, 0.4802], ["N", 0.6667, 0.6667, 0.4802], ["N", 0.8333, 1.0, 0.4802], ["N", 0.6667, 0.1667, 0.4802], ["N", 0.8333, 0.5, 0.4802], ["N", 0.0, 0.8333, 0.4802], ["N", 1.0, 0.3333, 0.4802], ["Ga", 0.1667, 0.6667, 0.4379], ["Ga", 0.3333, 1.0, 0.4379], ["Ga", 0.1667, 0.1667, 0.4379], ["Ga", 0.3333, 0.5, 0.4379], ["Ga", 0.5, 0.8333, 0.4379], ["Ga", 0.5, 0.3333, 0.4379], ["Ga", 0.6667, 0.6667, 0.4379], ["Ga", 0.8333, 1.0, 0.4379], ["Ga", 0.6667, 0.1667, 0.4379], ["Ga", 0.8333, 0.5, 0.4379], ["Ga", 0.0, 0.8333, 0.4379], ["Ga", 1.0, 0.3333, 0.4379], ["N", 0.0, 0.5, 0.4241], ["N", 0.1667, 0.8333, 0.4241], ["N", 0.0, 0.0, 0.4241], ["N", 0.1667, 0.3333, 0.4241], ["N", 0.3333, 0.6667, 0.4241], ["N", 0.3333, 0.1667, 0.4241], ["N", 0.5, 0.5, 0.4241], ["N", 0.6667, 0.8333, 0.4241], ["N", 0.5, 0.0, 0.4241], ["N", 0.6667, 0.3333, 0.4241], ["N", 0.8333, 0.6667, 0.4241], ["N", 0.8333, 0.1667, 0.4241], ["Ga", 0.0, 0.5, 0.3818], ["Ga", 0.1667, 0.8333, 0.3818], ["Ga", 0.0, 0.0, 0.3818], ["Ga", 0.1667, 0.3333, 0.3818], ["Ga", 0.3333, 0.6667, 0.3818], ["Ga", 0.3333, 0.1667, 0.3818], ["Ga", 0.5, 0.5, 0.3818], ["Ga", 0.6667, 0.8333, 0.3818], ["Ga", 0.5, 0.0, 0.3818], ["Ga", 0.6667, 0.3333, 0.3818], ["Ga", 0.8333, 0.6667, 0.3818], ["Ga", 0.8333, 0.1667, 0.3818], ["N", 0.1667, 0.6667, 0.368], ["N", 0.3333, 1.0, 0.368], ["N", 0.1667, 0.1667, 0.368], ["N", 0.3333, 0.5, 0.368], ["N", 0.5, 0.8333, 0.368], ["N", 0.5, 0.3333, 0.368], ["N", 0.6667, 0.6667, 0.368], ["N", 0.8333, 1.0, 0.368], ["N", 0.6667, 0.1667, 0.368], ["N", 0.8333, 0.5, 0.368], ["N", 0.0, 0.8333, 0.368], ["N", 1.0, 0.3333, 0.368], ["H", 0.3333, 1.0, 0.3459], ["H", 0.1667, 0.1667, 0.3459], ["H", 0.3333, 0.5, 0.3459], ["H", 0.5, 0.8333, 0.3459], ["H", 0.6667, 0.6667, 0.3459], ["H", 0.6667, 0.1667, 0.3459], ["H", 0.8333, 0.5, 0.3459], ["H", 0.0, 0.8333, 0.3459], ["H", 1.0, 0.3333, 0.3459], ["Ga", 0.0006, 0.5019, 0.0001], ["Ga", 0.1661, 0.8314, 0.9997], ["Ga", 0.9991, 0.0039, 0.0011], ["Ga", 0.1658, 0.3378, 0.0031], ["Ga", 0.3382, 0.6684, 0.9994], ["Ga", 0.3308, 0.1685, 0.9977], ["Ga", 0.4987, 0.4982, 0.0003], ["Ga", 0.6647, 0.834, 0.9981], ["Ga", 0.5011, 0.0019, 0.0021], ["Ga", 0.6682, 0.3364, 0.0016], ["Ga", 0.8367, 0.6747, 0.9967], ["Ga", 0.8312, 0.1688, 0.0013], ["N", 0.1704, 0.6658, 0.0135], ["N", 0.3309, 0.0023, 0.0125], ["N", 0.1676, 0.1693, 0.0142], ["N", 0.3358, 0.5027, 0.0145], ["N", 0.5014, 0.8334, 0.0144], ["N", 0.4965, 0.3313, 0.0135], ["N", 0.6679, 0.6677, 0.0118], ["N", 0.8301, 0.9999, 0.0135], ["N", 0.6657, 0.1689, 0.0153], ["N", 0.837, 0.5093, 0.0134], ["N", 0.0005, 0.8372, 0.0132], ["N", 0.9984, 0.3363, 0.0148], ["Ga", 0.1675, 0.6663, 0.0558], ["Ga", 0.3326, 0.0007, 0.0555], ["Ga", 0.1674, 0.1667, 0.0563], ["Ga", 0.3342, 0.5012, 0.0564], ["Ga", 0.5004, 0.8328, 0.0562], ["Ga", 0.4988, 0.3325, 0.0559], ["Ga", 0.6677, 0.6673, 0.0551], ["Ga", 0.8323, 0.9995, 0.0559], ["Ga", 0.6666, 0.167, 0.0568], ["Ga", 0.8343, 0.5023, 0.0557], ["Ga", 0.9995, 0.8331, 0.0556], ["Ga", 0.9994, 0.334, 0.0567], ["N", 0.0, 0.5, 0.07], ["N", 0.1667, 0.8333, 0.07], ["N", 0.0, 0.0, 0.07], ["N", 0.1667, 0.3333, 0.07], ["N", 0.3333, 0.6667, 0.07], ["N", 0.3333, 0.1667, 0.07], ["N", 0.5, 0.5, 0.07], ["N", 0.6667, 0.8333, 0.07], ["N", 0.5, 0.0, 0.07], ["N", 0.6667, 0.3333, 0.07], ["N", 0.8333, 0.6667, 0.07], ["N", 0.8333, 0.1667, 0.07], ["Ga", 0.0, 0.5, 0.1122], ["Ga", 0.1667, 0.8333, 0.1122], ["Ga", 0.0, 0.0, 0.1122], ["Ga", 0.1667, 0.3333, 0.1122], ["Ga", 0.3333, 0.6667, 0.1122], ["Ga", 0.3333, 0.1667, 0.1122], ["Ga", 0.5, 0.5, 0.1122], ["Ga", 0.6667, 0.8333, 0.1122], ["Ga", 0.5, 0.0, 0.1122], ["Ga", 0.6667, 0.3333, 0.1122], ["Ga", 0.8333, 0.6667, 0.1122], ["Ga", 0.8333, 0.1667, 0.1122], ["N", 0.1667, 0.6667, 0.1261], ["N", 0.3333, 1.0, 0.1261], ["N", 0.1667, 0.1667, 0.1261], ["N", 0.3333, 0.5, 0.1261], ["N", 0.5, 0.8333, 0.1261], ["N", 0.5, 0.3333, 0.1261], ["N", 0.6667, 0.6667, 0.1261], ["N", 0.8333, 1.0, 0.1261], ["N", 0.6667, 0.1667, 0.1261], ["N", 0.8333, 0.5, 0.1261], ["N", 0.0, 0.8333, 0.1261], ["N", 1.0, 0.3333, 0.1261], ["Ga", 0.1667, 0.6667, 0.1684], ["Ga", 0.3333, 1.0, 0.1684], ["Ga", 0.1667, 0.1667, 0.1684], ["Ga", 0.3333, 0.5, 0.1684], ["Ga", 0.5, 0.8333, 0.1684], ["Ga", 0.5, 0.3333, 0.1684], ["Ga", 0.6667, 0.6667, 0.1684], ["Ga", 0.8333, 1.0, 0.1684], ["Ga", 0.6667, 0.1667, 0.1684], ["Ga", 0.8333, 0.5, 0.1684], ["Ga", 0.0, 0.8333, 0.1684], ["Ga", 1.0, 0.3333, 0.1684], ["N", 0.0, 0.5, 0.1822], ["N", 0.1667, 0.8333, 0.1822], ["N", 0.0, 0.0, 0.1822], ["N", 0.1667, 0.3333, 0.1822], ["N", 0.3333, 0.6667, 0.1822], ["N", 0.3333, 0.1667, 0.1822], ["N", 0.5, 0.5, 0.1822], ["N", 0.6667, 0.8333, 0.1822], ["N", 0.5, 0.0, 0.1822], ["N", 0.6667, 0.3333, 0.1822], ["N", 0.8333, 0.6667, 0.1822], ["N", 0.8333, 0.1667, 0.1822], ["Ga", 0.0, 0.5, 0.2245], ["Ga", 0.1667, 0.8333, 0.2245], ["Ga", 0.0, 0.0, 0.2245], ["Ga", 0.1667, 0.3333, 0.2245], ["Ga", 0.3333, 0.6667, 0.2245], ["Ga", 0.3333, 0.1667, 0.2245], ["Ga", 0.5, 0.5, 0.2245], ["Ga", 0.6667, 0.8333, 0.2245], ["Ga", 0.5, 0.0, 0.2245], ["Ga", 0.6667, 0.3333, 0.2245], ["Ga", 0.8333, 0.6667, 0.2245], ["Ga", 0.8333, 0.1667, 0.2245], ["N", 0.1667, 0.6667, 0.2383], ["N", 0.3333, 1.0, 0.2383], ["N", 0.1667, 0.1667, 0.2383], ["N", 0.3333, 0.5, 0.2383], ["N", 0.5, 0.8333, 0.2383], ["N", 0.5, 0.3333, 0.2383], ["N", 0.6667, 0.6667, 0.2383], ["N", 0.8333, 1.0, 0.2383], ["N", 0.6667, 0.1667, 0.2383], ["N", 0.8333, 0.5, 0.2383], ["N", 0.0, 0.8333, 0.2383], ["N", 1.0, 0.3333, 0.2383], ["H", 0.3333, 1.0, 0.2604], ["H", 0.1667, 0.1667, 0.2604], ["H", 0.3333, 0.5, 0.2604], ["H", 0.5, 0.8333, 0.2604], ["H", 0.6667, 0.6667, 0.2604], ["H", 0.6667, 0.1667, 0.2604], ["H", 0.8333, 0.5, 0.2604], ["H", 0.0, 0.8333, 0.2604], ["H", 1.0, 0.3333, 0.2604], ["O", 0.1363, 0.7844, 0.9617], ["Y", 0.7736, 0.5342, 0.776], ["Y", 0.0762, 0.3185, 0.8766], ["O", 0.6469, 0.2142, 0.917], ["Y", 0.4148, 0.8054, 0.7354], ["O", 0.8662, 0.8338, 0.6957], ["Ta", 0.5313, 0.1098, 0.8828], ["O", 0.3246, 0.2965, 0.6898], ["O", 0.2049, 0.1423, 0.7526], ["O", 0.8209, 0.4945, 0.919], ["O", 0.9536, 0.3804, 0.8433], ["O", 0.3271, 0.2755, 0.8026], ["O", 0.6841, 0.9791, 0.9134], ["Ta", 0.8466, 0.3373, 0.6744], ["Y", 0.591, 0.39, 0.9251], ["O", 0.0046, 0.0377, 0.9613], ["O", 0.8376, 0.1799, 0.6477], ["O", 0.4931, 0.5368, 0.834], ["Ta", 0.3935, 0.5373, 0.9319], ["O", 0.7817, 0.3494, 0.7651], ["O", 0.6998, 0.4397, 0.8183], ["Y", 0.6411, 0.2139, 0.7299], ["O", 0.2653, 0.4391, 0.7539], ["Ta", 0.5243, 0.8745, 0.9352], ["O", 0.1946, 0.6671, 0.7525], ["O", 0.503, 0.5202, 0.6463], ["O", 0.0243, 0.1278, 0.698], ["O", 0.5054, 0.9811, 0.9634], ["O", 0.9259, 0.7477, 0.758], ["Y", 0.5551, 0.6834, 0.8686], ["O", 0.596, 0.8178, 0.7021], ["O", 0.1901, 0.4535, 0.8064], ["Y", 0.38, 0.3596, 0.7336], ["O", 0.941, 0.2118, 0.7724], ["O", 0.6742, 0.1437, 0.8579], ["O", 0.8503, 0.9641, 0.801], ["O", 0.6969, 0.3357, 0.6455], ["Y", 0.457, 0.9463, 0.8166], ["O", 0.1539, 0.9909, 0.7974], ["Ta", 0.8241, 0.3192, 0.9363], ["O", 0.6784, 0.3479, 0.963], ["O", 0.7712, 0.1729, 0.6989], ["Ta", 0.1621, 0.1693, 0.6697], ["O", 0.1622, 0.9906, 0.6891], ["O", 0.4972, 0.2641, 0.8813], ["O", 0.5398, 0.5511, 0.908], ["O", 0.3748, 0.6693, 0.9595], ["O", 0.2018, 0.5514, 0.8648], ["O", 0.1543, 0.2947, 0.6443], ["Y", 0.0865, 0.1568, 0.801], ["O", 0.6447, 0.8188, 0.6485], ["Y", 0.1679, 0.6309, 0.678], ["Y", 0.0307, 0.9642, 0.7304], ["Y", 0.839, 0.9187, 0.9217], ["O", 0.7715, 0.8425, 0.8774], ["Y", 0.4946, 0.3415, 0.8353], ["O", 0.6857, 0.0628, 0.806], ["O", 0.9823, 0.4973, 0.9591], ["O", 0.863, 0.712, 0.9551], ["O", 0.4664, 0.9948, 0.6447], ["O", 0.6609, 0.8342, 0.9576], ["O", 0.8301, 0.9509, 0.7415], ["O", 0.379, 0.9896, 0.858], ["Ta", 0.9848, 0.8039, 0.6694], ["O", 0.5558, 0.5555, 0.7002], ["O", 0.7382, 0.3945, 0.6982], ["O", 0.8327, 0.1951, 0.9626], ["Y", 0.7957, 0.9997, 0.6802], ["Ta", 0.3471, 0.0024, 0.6721], ["Y", 0.6816, 0.7217, 0.7334], ["Ta", 0.4925, 0.6613, 0.6736], ["Y", 0.2792, 0.7741, 0.8774], ["O", 0.1652, 0.8343, 0.6466], ["O", 0.4715, 0.2346, 0.7517], ["Ta", 0.111, 0.5372, 0.8267], ["O", 0.3021, 0.1752, 0.9563], ["O", 0.2581, 0.3728, 0.9128], ["Ta", 0.3402, 0.1207, 0.7806], ["O", 0.0097, 0.4296, 0.7012], ["O", 0.0193, 0.6981, 0.6942], ["O", 0.4869, 0.1611, 0.81], ["O", 0.3472, 0.659, 0.6468], ["O", 0.5342, 0.7514, 0.7666], ["O", 0.1657, 0.345, 0.9631], ["O", 0.4233, 0.7008, 0.9074], ["Y", 0.7718, 0.2934, 0.8131], ["O", 0.9939, 0.4827, 0.6471], ["O", 0.0054, 0.1581, 0.844], ["Y", 0.5549, 0.3774, 0.6723], ["Y", 0.7792, 0.9969, 0.8441], ["O", 0.0427, 0.1156, 0.9079], ["Ta", 0.9895, 0.6575, 0.9374], ["Y", 0.4202, 0.5512, 0.7895], ["O", 0.5272, 0.838, 0.8471], ["Y", 0.1197, 0.7753, 0.7819], ["O", 0.6213, 0.0224, 0.7495], ["O", 0.0901, 0.7244, 0.9036], ["O", 0.4802, 0.4781, 0.96], ["O", 0.3449, 0.9449, 0.7733], ["O", 0.3424, 0.6175, 0.7006], ["O", 0.2256, 0.7449, 0.8258], ["Ta", 0.1522, 0.1944, 0.9414], ["O", 0.0059, 0.9921, 0.6464], ["O", 0.9863, 0.553, 0.7985], ["O", 0.8511, 0.6761, 0.6441], ["O", 0.3169, 0.1461, 0.6456], ["Ta", 0.777, 0.0347, 0.7711], ["O", 0.4757, 0.1574, 0.6933], ["O", 0.4307, 0.9422, 0.9083], ["Y", 0.0727, 0.442, 0.748], ["O", 0.5781, 0.5272, 0.7619], ["O", 0.3246, 0.8592, 0.697], ["O", 0.9407, 0.3178, 0.9087]]}, "definitions": "The barrier for holes is the channel's valence edge less the insulator's, and that for electrons is the insulator's conduction edge less the channel's. By our own rule, the glass's valence edge passes over one filled level for every 20 anions, which in oxides usually puts it 0.2 to 0.7 eV under the highest, and with nitrogen can put it further. Its conduction edge passes over up to as many empty levels that are spread over fewer than ten atoms.", "run_times": ["r²SCAN and HSE06 on the channel's crystal (4 atoms): 11 s on 16 vCPUs (Intel Xeon).", "melt, quench and vibrations of the glass with PET-MAD, 6 runs (99 atoms): 1,949 to 2,070 s each on 4 vCPUs (AMD EPYC).", "r²SCAN relaxation of the glass in the DFT code, 6 runs (99 atoms): 254 to 506 s each on 16 vCPUs (AMD EPYC).", "levels of the glass in the DFT code, once with HSE06 and twice with dielectric-dependent PBE0, 6 runs (99 atoms): 186 to 446 s each on 16 vCPUs (AMD EPYC, Intel Xeon).", "melt and quench of the insulator on the channel with PET-MAD, 10 runs (281 atoms): 1,383 to 4,446 s each on 16 vCPUs (AMD EPYC).", "r²SCAN relaxation of the stack in the DFT code, 10 runs (371 atoms): 373 to 1,500 s each on 16 vCPUs (AMD EPYC, Intel Xeon)."]}